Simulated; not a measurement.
{"formula": "YP3O9", "space_group": "Cc", "property": "relaxed structure and formation energy", "method": {"name": "r²SCAN", "program": "dft", "known_error": "On oxides and halides in our tests, it missed measured formation enthalpies by 0.07 eV per atom and volumes by 1% on average. Its competing phases and elements may have used any of our builds. Put on one zero, their energies agreed within 0.13 meV per atom in nine of ten, but about one magnetic run in fifty ended in another state."}, "notes": ["A learned potential took the relaxation's first steps, and DFT finished it. No distortion of lower symmetry was looked for, except any that an order of spins or orbitals brings, so the crystal may be unstable against one.", "The hull is built from a list of measured and predicted phases of these elements, in the same method. Most of those were relaxed by a learned potential and then loosely by DFT, which in a few left the potential's cell as it was.", "In our tests the cohesive energies of 22 transition metals missed by 0.4 eV per atom on average, and a compound carries its elements' errors in proportion.", "A label such as P1 counts that element's sites, in the structure's order.", "The formation energy is relative to hcp Y (ferromagnetic in r²SCAN, unlike the real metal; the moments lower that metal by about 40 meV per Y atom), black P (measured enthalpies usually start from red P or else from white P, which lies higher) and O₂ molecules.", "A real form can lie above another if it is made at high pressure or temperature. DFT can also misrank two forms, as r²SCAN puts rutile above anatase, and hcp Co above bcc.", "The gap in r²SCAN is typically 20 to 30% too narrow, by our tests."], "structure": {"cell": {"a": 14.229, "b": 6.743, "c": 10.078, "beta": 127.59}, "sites": [["Y", "4a", 0, 0.2332, 0], ["P", "4a", 0.152, 0.4114, 0.8349], ["P", "4a", 0.2573, 0.0822, 0.7735], ["P", "4a", 0.3469, 0.3949, 0.6623], ["O", "4a", 0.068, 0.3181, 0.8579], ["O", "4a", 0.1026, 0.4898, 0.1725], ["O", "4a", 0.1363, 0.013, 0.6322], ["O", "4a", 0.2288, 0.4285, 0.4777], ["O", "4a", 0.2505, 0.2529, 0.8774], ["O", "4a", 0.3175, 0.1855, 0.7002], ["O", "4a", 0.3438, 0.0665, 0.3966], ["O", "4a", 0.3603, 0.4527, 0.2798], ["O", "4a", 0.4487, 0.3689, 0.6582]], "relaxed_in": "r²SCAN", "before_relaxation": {"source": "a calculated one from the Materials Project", "space_group": "Cc", "cell": {"a": 14.194, "b": 6.733, "c": 10.041, "beta": 127.52}, "sites": [["Y", "4a", 0, 0.2332, 0], ["P", "4a", 0.1516, 0.4118, 0.8345], ["P", "4a", 0.2573, 0.0817, 0.7738], ["P", "4a", 0.3467, 0.3952, 0.6627], ["O", "4a", 0.0665, 0.3197, 0.8558], ["O", "4a", 0.1035, 0.4888, 0.1728], ["O", "4a", 0.1369, 0.0112, 0.6322], ["O", "4a", 0.2289, 0.4304, 0.4786], ["O", "4a", 0.2491, 0.2517, 0.8766], ["O", "4a", 0.3169, 0.1865, 0.7003], ["O", "4a", 0.3443, 0.0656, 0.3975], ["O", "4a", 0.3604, 0.4531, 0.2808], ["O", "4a", 0.4484, 0.369, 0.6583]]}}, "values": {"formation_energy_eV_per_atom": -2.722, "energy_above_hull_meV_per_atom": 12, "cohesive_energy_eV_per_atom": 5.79, "band_gap_eV": 6.49, "gap_is_direct": false, "least_direct_gap_eV": 6.53, "density_g_per_cm3": 2.82, "volume_Å3_per_atom": 14.74, "magnetic_order": "none", "dimensions_of_bonding": 3, "is_polar": true, "nearest_neighbours_Å": {"P–O": 1.48, "Y–O": 2.23}, "neighbours": {"Y": "6 O at 2.23 to 2.27 Å [YO₆ octahedron, angles 81 to 104°]", "P1, P2 and P3": "4 O at 1.48 to 1.60 Å", "O1, O2, O3, O7, O8 and O9": "1 P at 1.48 to 1.49 Å and 1 Y at 2.23 to 2.27 Å", "O4, O5 and O6": "2 P at 1.58 to 1.60 Å (134 to 144° apart)"}, "lowest_mixture_of_other_formulas": [{"formula": "YP5O14", "space_group": "C2/c", "share_of_atoms": 0.513, "formation_energy_eV_per_atom": -2.54, "structure_is_from": "the Materials Project"}, {"formula": "Y2P4O13", "space_group": "C222_1", "share_of_atoms": 0.487, "formation_energy_eV_per_atom": -2.906, "structure_is_from": "the Materials Project"}], "energy_above_that_mixture_meV_per_atom": -4}, "measured": ["Measured on YP3O9 (P21/m): volume 14.33 Å³/atom (diffraction)."], "notes_on_the_results": {"notes": ["Through its 6 O, Y shares corners with 6 P. Through its 4 O, each P shares corners with 2 Y and 2 P (P–O–P 134 to 144°).", "The crystal lies 12 meV per atom above another structure of this formula, a measured one (COD 1533452) in space group P2_1/m. That structure has a formation energy of −2.734 eV per atom and 14.4 Å³ per atom, and is listed with 52 atoms in its primitive cell. On its own mesh of k-points, that structure's gap is 6.6 eV in r²SCAN.", "The relaxed crystal is itself among the listed phases, one from the Materials Project, and the Materials Project or the COD lists a sample in its space group.", "No moments survive from a start with parallel spins.", "The band gap is indirect, from a point near k = (0.5, 0, −0.68) to Γ. The least direct gap lies at Γ. Here k is in the reciprocal axes of the conventional cell."]}, "run_times": {"relaxation_and_ground_state": ["The learned potential PET-MAD, first guess at the structure, which DFT may not use (26 atoms): 20 s on 4 vCPUs (AMD EPYC).", "r²SCAN single point, 2 runs (26 atoms): 12 s (30 k-points, spin-polarised) and 15 s (108 k-points) on 16 vCPUs (AMD EPYC).", "r²SCAN relaxation (26 atoms, 30 k-points, 6 steps): 12 s on 16 vCPUs (AMD EPYC).", "r²SCAN single point with band energies, 3 runs (26 atoms, 30 k-points): from 12 s (bands at 11 k-points) to 19 s (bands at 62 k-points) on 16 vCPUs (AMD EPYC), summing to 45 s.", "Together these used 24 vCPU-minutes."]}}